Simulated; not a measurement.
{"formula": "Sc2AgAuSn2", "space_group": "Pm", "property": "Bader charges", "method": {"name": "r²SCAN, with Bader's analysis of the density", "program": "our DFT code", "known_error": "In our tests on over 100 crystals, our DFT code's and VASP's mean charges of an element differed by 0.01 e in the median, and by about 0.3 e at most, in perchlorates, where our DFT code's match a calculation with all the electrons."}, "notes": ["Sites are numbered by element in the order of the structure's list, and are given only where an element's atoms differ by 0.05 e or more.", "A Bader charge is not an oxidation state: in a salt it's usually smaller, and in an alloy it also counts how the atoms share the space.", "Our own script averages the atoms' charges, and gives any maximum of the density on a bond between two like atoms of a non-metal or metalloid to those atoms.", "Electrons between the atoms, as in an electride, count as an atom's unless the density has a maximum there.", "The values leave out spin–orbit coupling."], "caution": "The crystal's structure or ground state is in some doubt; see the notes after the results.", "structure": {"cell": {"a": 7.928, "b": 4.576, "c": 15.178, "beta": 100.01}, "sites": [["Sc", "1a", 0, 0, 0], ["Sc", "1a", 0.2482, 0, 0.7503], ["Sc", "1a", 0.4969, 0, 0.4993], ["Sc", "1a", 0.7494, 0, 0.2501], ["Sc", "1b", 0.0039, 0.5, 0.5021], ["Sc", "1b", 0.2517, 0.5, 0.2515], ["Sc", "1b", 0.5009, 0.5, -0.0001], ["Sc", "1b", 0.7535, 0.5, 0.7515], ["Ag", "1a", 0.0632, 0, 0.188], ["Ag", "1a", 0.5631, 0, 0.688], ["Ag", "1a", 0.8131, 0, 0.4385], ["Ag", "1b", 0.5626, 0.5, 0.1876], ["Au", "1a", 0.3128, 0, 0.9376], ["Au", "1b", 0.0636, 0.5, 0.6887], ["Au", "1b", 0.3125, 0.5, 0.4381], ["Au", "1b", 0.8134, 0.5, 0.938], ["Sn", "1a", 0.123, 0, 0.3748], ["Sn", "1a", 0.3755, 0, 0.126], ["Sn", "1a", 0.6251, 0, 0.8747], ["Sn", "1a", 0.8735, 0, 0.625], ["Sn", "1b", 0.1262, 0.5, 0.876], ["Sn", "1b", 0.378, 0.5, 0.6264], ["Sn", "1b", 0.6274, 0.5, 0.3754], ["Sn", "1b", 0.8761, 0.5, 0.1265]], "relaxed_in": "r²SCAN", "starting_structure": "a calculated one from the Open Quantum Materials Database"}, "values": {"mean_charges_e": {"Sc": 1.61, "Ag": -1.13, "Au": -1.63, "Sn": -0.23}, "charges_of_unlike_sites_e": {"Sc1": 1.63, "Sc2": 1.63, "Sc3": 1.62, "Sc4": 1.58, "Sc5": 1.61, "Sc6": 1.6, "Sc7": 1.63, "Sc8": 1.61, "Sn1": -0.23, "Sn2": -0.35, "Sn3": -0.11, "Sn4": -0.23, "Sn5": 0.02, "Sn6": -0.23, "Sn7": -0.36, "Sn8": -0.35}, "mean_basin_volumes_Å3": {"Sc": 12.3, "Ag": 25.0, "Au": 28.9, "Sn": 28.5}}, "ground_state": {"method": "r²SCAN", "program": "our DFT code", "energy_above_hull_meV_per_atom": 13, "magnetic_order": "none"}, "notes_on_the_results": {"notes": ["The remaining notes are on the crystal's structure and ground state.", "The ground state's bands, in r²SCAN, touch or overlap only slightly, and that functional can close a real gap."]}, "run_times": {"this_property": ["Our DFT code, r²SCAN single point with Bader charges (24 atoms, 180 k-points): 2.8 min on 16 vCPUs (Intel Xeon)."]}}